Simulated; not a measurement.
{"formula": "Ca2TiIr4Ge3", "space_group": "P-4m2", "property": "plasma frequency and Fermi velocity", "method": {"name": "r²SCAN", "program": "The DFT code and BoltzTraP2 26.3.1", "known_error": "In our tests on 28 metals, its plasma frequencies missed the measured ones by 13% in the median and were mostly too high, most of all in the magnets Fe and FeSn, at 1.7 and 2.6 times the measured."}, "notes": ["BoltzTraP2 interpolated the bands from 276 irreducible k-points. The sums over the Fermi surface are at 300 K, without spin–orbit coupling. The plasma frequency is Drude's, unscreened. All electrons are taken to have one mean free path λ, which isn't calculated. Correlations that make electrons heavier are left out."], "structure": {"cell": {"a": 4.108, "c": 10.707}, "sites": [["Ca", "2g", 0, 0.5, 0.2612], ["Ti", "1a", 0, 0, 0], ["Ir", "1c", 0.5, 0.5, 0.5], ["Ir", "1d", 0, 0, 0.5], ["Ir", "2g", 0, 0.5, 0.8621], ["Ge", "1b", 0.5, 0.5, 0], ["Ge", "2g", 0, 0.5, 0.6274]], "relaxed_in": "r²SCAN", "starting_structure": "a calculated one from the Alexandria database"}, "values": {"plasma_frequency_eV": 3.1, "rms_fermi_velocity_1e5_m_per_s": 3.98, "resistivity_times_mean_free_path_1e-16_ohm_m2": 21.0, "lowest_plasma_frequency_eV": 1.7, "highest_plasma_frequency_eV": 3.6, "resistivity_times_mean_free_path_along_best_axis_1e-16_ohm_m2": 15.6, "resistivity_times_mean_free_path_along_worst_axis_1e-16_ohm_m2": 69.4}, "ground_state": {"method": "r²SCAN", "program": "dft", "energy_above_hull_meV_per_atom": 8, "magnetic_order": "none"}, "notes_on_the_results": {"notes": ["The plasma frequency is 3.60 eV in the ab plane and 1.70 along c, with a root mean square of 3.10. On their own k-mesh, these sums have 0.42 states per eV and atom at the Fermi level.", "The resistivity times λ is 15.6 × 10⁻¹⁶ Ω m² in the ab plane and 69.4 along c, with a harmonic mean of 21.0."]}, "run_times": {"this_property": ["r²SCAN single point with band energies (10 atoms, 256 k-points, bands at 50 k-points): 30 s on 4 vCPUs (AMD EPYC).", "r²SCAN single point with band energies, 4 runs (10 atoms, 256 k-points): from 16 s (bands at 126 k-points) to 29 s (bands at 320 k-points) on 16 vCPUs (AMD EPYC), summing to 91 s.", "BoltzTraP2, band interpolation and Boltzmann transport, 3 runs (10 atoms, 7 bands): from 2 s (126 irreducible k-points) to 4 s (276 irreducible k-points) on 4 vCPUs (AMD EPYC), summing to 10 s.", "Together these used 27 vCPU-minutes."]}}